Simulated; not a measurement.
{"formula": "Ba3TeO6", "space_group": "Fm-3m", "property": "Bader charges", "method": {"name": "r²SCAN, with Bader's analysis of the density", "program": "our DFT code", "known_error": "In our tests on over 100 crystals, our DFT code's and VASP's mean charges of an element differed by 0.01 e in the median, and by about 0.3 e at most, in perchlorates, where our DFT code's match a calculation with all the electrons."}, "notes": ["Sites are numbered by element in the order of the structure's list, and are given only where an element's atoms differ by 0.05 e or more.", "A Bader charge is not an oxidation state: in a salt it's usually smaller, and in an alloy it also counts how the atoms share the space.", "Our own script averages the atoms' charges, and gives any maximum of the density on a bond between two like atoms of a non-metal or metalloid to those atoms.", "The values leave out spin–orbit coupling.", "The remaining notes are on the crystal's structure and ground state.", "The gap in r²SCAN is typically 20 to 30% too narrow, by our tests."], "caution": "The crystal's structure or ground state is in some doubt; see the notes after the results.", "structure": {"cell": {"a": 8.836}, "sites": [["Ba", "4a", 0, 0, 0], ["Ba", "8c", 0.25, 0.25, 0.25], ["Te", "4b", 0.5, 0.5, 0.5], ["O", "24e", 0.2819, 0, 0]], "relaxed_in": "r²SCAN", "starting_structure": "a calculated one from the Open Quantum Materials Database"}, "values": {"mean_charges_e": {"Ba": 1.6, "Te": 3.41, "O": -1.37}, "charges_of_unlike_sites_e": {"Ba1": 1.54, "Ba2": 1.62}, "mean_basin_volumes_Å3": {"Ba": 24.2, "Te": 8.3, "O": 15.3}}, "ground_state": {"method": "r²SCAN", "program": "our DFT code", "energy_above_hull_meV_per_atom": 56, "magnetic_order": "none"}, "notes_on_the_results": {"notes": ["The remaining notes are on the crystal's structure and ground state.", "The crystal lies 56 meV per atom above another structure of this formula, one built by analogy with a form of Sr₃TeO₆, in space group P-1."]}, "run_times": {"this_property": ["Our DFT code, r²SCAN single point with Bader charges (10 atoms, 6×6×6 k-mesh): 13 s on 4 vCPUs (Intel Xeon)."]}}